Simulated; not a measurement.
{"formula": "Gd2GeO5", "space_group": "P2_1/c", "property": "pair of antisites", "of": {"defect": "Gd and Ge on each other's sites", "charge": 0}, "method": {"name": "r²SCAN supercell, relaxed in a fixed cell", "program": "dft", "known_error": "It wasn't checked against measurement; in seven tests a larger cell changed it by up to 0.34 eV, and may change it by more where the two atoms aren't neighbours or leave their sites."}, "notes": ["Two nearby atoms of unlike elements, from among Gd and Ge, were exchanged in an antiferromagnetic supercell of 128 atoms that repeats every 12.3 Å, and all atoms were relaxed in the fixed cell.", "Only the neutral defect was calculated, though in a crystal with a gap a charged one may cost less.", "An element's sites are numbered in the order in which the structure lists them.", "The remaining notes are on the crystal's structure and ground state.", "The gap in r²SCAN is typically 20 to 30% too narrow, by our tests.", "r²SCAN can choose the wrong magnetic order, or give one to a crystal that really has none."], "caution": "The crystal's structure or ground state is in some doubt; see the notes after the results.", "values": {"energy_to_exchange_two_nearby_atoms_eV": 3.4}, "structure": {"cell": {"a": 9.333, "b": 7.087, "c": 6.84, "beta": 105}, "sites": [["Gd", "4e", 0.0256, 0.1271, 0.2313], ["Gd", "4e", 0.3672, 0.1356, 0.0448], ["Ge", "4e", 0.3018, 0.5911, 0.0233], ["O", "4e", 0.1099, 0.6349, 0.9928], ["O", "4e", 0.1105, 0.1171, 0.9332], ["O", "4e", 0.2848, 0.0817, 0.3276], ["O", "4e", 0.3908, 0.7034, 0.4939], ["O", "4e", 0.3901, 0.0599, 0.7194]], "relaxed_in": "r²SCAN", "starting_structure": "a calculated one from the Materials Project"}, "ground_state": {"method": "r²SCAN", "program": "dft", "energy_above_hull_meV_per_atom": 0, "magnetic_order": "antiferromagnetic", "kind_of_order_is_decided_in_this_method": false}, "notes_on_the_results": {"notes": ["The cheapest pair is Gd1–Ge (3.69 Å), whose exchange takes 3.40 eV.", "The mean distance to the atoms that were nearest to each site goes from 2.37 to 2.15 Å with Ge on Gd1's site (6 O, which end at 1.79 to 3.50 Å) and from 1.76 to 2.18 Å with Gd on Ge's site (4 O, which end at 2.07 to 2.24 Å). The distances that shorten by 0.4 Å or more, to under 3.6 Å, are 1 Gd–O from 3.21 to 2.43 Å, 2 Ge–O from 2.28 to 1.83 Å, 3 Ge–O from 2.38 to 1.90 Å, 1 Gd–Ge from 3.84 to 3.39 Å, 1 Gd–Ge from 4.10 to 3.45 Å, 1 Gd–O from 3.83 to 3.27 Å and 17 more, which may include new bonds. Besides, 1 Ge and 1 O move by 0.7 to 0.9 Å.", "The exchanged atoms' moments: Gd +6.7 μB, against +6.8 on its own site. Each is counted in a sphere whose size follows the atom's shortest bond, so part of a change can come from that. The crystal's gap in r²SCAN is 4.52 eV, and the swap leaves 1.0 electrons in it, about 0.4 eV above the valence band. Its empty levels lie down to about 0.2 eV under the conduction band, and further filled levels lie up to about 0.2 eV above the valence band.", "A learned potential (PET-OMat) gave DFT its first guesses, and found no other low minimum by pushing the atoms around this pair, leaving aside any in which it goes back. Also relaxed: Gd1–Ge (3.22 Å) from a pushed guess, 0.38 eV higher; Gd1–Ge (3.22 Å) from its first guess, 0.64 eV higher; Gd2–Ge (3.69 Å), 1.21 eV higher. A further pair was relaxed only with that potential, which puts Gd2–Ge (3.28 Å) higher, though it can misrank them.", "The remaining notes are on the crystal's structure and ground state.", "The magnetic order is undecided, since the lowest states are too close to rank with confidence."]}, "run_times": {"this_property": ["The learned potential PET-OMat, relaxations of a supercell with an antisite pair (128 atoms, 4 defect positions): 3.8 min on 16 vCPUs (Intel Xeon).", "r²SCAN relaxation in a fixed cell, 5 runs (128 atoms, 4 k-points, spin-polarised): from 1.9 min (5 steps) to 3.5 min (9 steps) on 16 vCPUs (AMD EPYC), summing to 12 min.", "r²SCAN single point, 6 runs (spin-polarised): from 47 s (32 atoms, 48 k-points) to 3.3 min (128 atoms, 12 k-points) on 16 vCPUs (AMD EPYC), summing to 8.7 min.", "r²SCAN single point (32 atoms, 16 k-points, spin-polarised): 49 s on 4 vCPUs (AMD EPYC).", "Together these used 6.6 vCPU-hours.", "Its runs, timed or not, include those on the perfect crystal."]}}